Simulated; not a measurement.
{"formula": "AgRhO2", "space_group": "P6_3/mmc", "property": "relaxed structure and formation energy", "method": {"name": "r²SCAN", "program": "dft", "known_error": "On oxides and halides in our tests, it missed measured formation enthalpies by 0.07 eV per atom and volumes by 1% on average. Its competing phases and elements may have used any of our builds. Put on one zero, their energies agreed within 0.13 meV per atom in nine of ten, but about one magnetic run in fifty ended in another state."}, "notes": ["A learned potential took the relaxation's first steps, and DFT finished it. No distortion of lower symmetry was looked for, except any that an order of spins or orbitals brings, so the crystal may be unstable against one.", "The hull is built from a list of measured and predicted phases of these elements, in the same method. Most of those were relaxed by a learned potential and then loosely by DFT, which in a few left the potential's cell as it was.", "In our tests the cohesive energies of 22 transition metals missed by 0.4 eV per atom on average, and a compound carries its elements' errors in proportion.", "The formation energy is relative to fcc Ag, fcc Rh and O₂ molecules.", "The relaxed crystal is itself among the listed phases, one from the Materials Project.", "r²SCAN puts Cu's and Ag's filled d levels too high, so such a compound's gap is typically 0.8 to 1.5 eV too narrow, and can close."], "caution": "Some of these results are doubtful; see the notes after them.", "values": {"formation_energy_eV_per_atom": -0.718, "energy_above_hull_meV_per_atom": 0, "cohesive_energy_eV_per_atom": 4.22, "band_gap_eV": 0.89, "gap_is_direct": false, "least_direct_gap_eV": 1.11, "density_g_per_cm3": 7.91, "volume_Å3_per_atom": 12.75, "magnetic_order": "none", "dimensions_of_bonding": 3, "is_polar": false, "nearest_neighbours_Å": {"Rh–O": 2.04, "Ag–O": 2.1}, "neighbours": {"Ag": "2 O at 2.10 Å (180° apart) and 6 Ag at 3.07 Å", "Rh": "6 O at 2.04 Å [RhO₆ octahedron, angles 82 to 98°]", "O": "3 Rh at 2.04 Å and 1 Ag at 2.10 Å"}, "shortest_distances_of_other_pairs_Å": {"Rh–Rh": 3.07, "Ag–Rh": 3.58}, "lowest_mixture_of_other_formulas": [{"formula": "RhO2", "space_group": "P4_2/mnm", "share_of_atoms": 0.75, "formation_energy_eV_per_atom": -0.956, "structure_is_from": "the Materials Project"}, {"formula": "Ag", "share_of_atoms": 0.25}], "energy_above_that_mixture_meV_per_atom": -1}, "measured": ["Measured on AgRhO2 (R-3m): band gap 1.7 eV (powder, diffuse reflectance).", "Measured on AgRhO2 (R-3m): optical gap 1.7 eV (the onset of absorption, at an unstated temperature, by diffuse reflectance, on a powder in KBr)."], "structure": {"cell": {"a": 3.075, "c": 12.457}, "sites": [["Ag", "2c", "1/3", "2/3", 0.25], ["Rh", "2a", 0, 0, 0], ["O", "4f", "1/3", "2/3", 0.0811]], "relaxed_in": "r²SCAN", "before_relaxation": {"source": "a calculated one from the Alexandria database", "space_group": "P6_3/mmc", "cell": {"a": 3.123, "c": 12.639}, "sites": [["Ag", "2c", "1/3", "2/3", 0.25], ["Rh", "2a", 0, 0, 0], ["O", "4f", "1/3", "2/3", 0.0802]]}}, "notes_on_the_results": {"notes": ["Through its 6 O, Rh shares edges with 6 Rh. That count leaves out Ag.", "Another structure of this formula, one from the Materials Project in space group R-3m, is level with the crystal, and has nearly the same volume.", "No lower state came from starting with parallel or opposed spins.", "The band gap is indirect, from H to a point near k = (0.31, 0, 0). The least direct gap lies at a point near k = (0.29, 0, 0). Here k is in the reciprocal axes of the conventional cell."]}, "run_times": {"relaxation_and_ground_state": ["The learned potential PET-MAD, first guess at the structure, which DFT may not use (8 atoms): 10 s on 4 vCPUs (Intel Xeon).", "r²SCAN single point, 5 runs: from 5 s (8 atoms, 96 k-points, light settings) to 18 s (16 atoms, 48 k-points, spin-polarised, light settings) on 4 vCPUs (AMD EPYC), summing to 42 s.", "r²SCAN relaxation (8 atoms, 128 k-points, 4 steps): 9 s on 4 vCPUs (AMD EPYC).", "r²SCAN single point with band energies, 4 runs (8 atoms, 300 k-points): from 6 s (bands at 6 k-points) to 12 s (bands at 125 k-points) on 4 vCPUs (AMD EPYC), summing to 35 s.", "Together these used 6.4 vCPU-minutes."]}}